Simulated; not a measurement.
{"step": "vtms* → Si(CH3)3* + CH2CH*", "abbreviations": {"vtms": "vinyltrimethylsilane, SiC5H12"}, "face": "θ-CuAl₂(001)", "about": "Part of a network of reactions for the thermal atomic layer deposition of CuAl2 on itself. The slab was cut from the crystal at rev-vdW-DF2's lattice (a = 6.044, c = 4.870 Å), and is 7.1 Å thick, with its lowest 55% of atoms held and Al outermost. In rev-vdW-DF2 it had the lowest surface energy of 29 endings of 9 low-index faces that aren't polar, each in its smallest cell, at chemical potentials midway between those of the film's equilibria with its two neighbouring solids. In rev-vdW-DF2's tests of this slab with Cl, CO and an adatom, a finer k-mesh than the energies' moved an energy of adsorption by up to 0.07 eV (5.8%), a wider cell (where the site was the same) by 0.02 eV (1.8%), and more held layers by 0.10 eV (8.0%), where the percentages are of those energies' mean size. The film is taken to be this form of the crystal, though it may grow in another, or be amorphous.", "method": "Plane-wave PAW DFT in our DFT code. rev-vdW-DF2 made the structures and vibrations, from starts that learned potentials proposed, and r²SCAN+rVV10, optB88-vdW and RPBE are single points on those structures. optB88-vdW is close kin to rev-vdW-DF2, so their agreement shows little, and RPBE has no dispersion, so it binds large fragments too weakly. A star marks what is adsorbed. Each fragment is alone in its cell on a clean face, where a film that grows is crowded and rough. Energies are electronic, with no zero-point energy unless they say so. The slab is Al64Cu24, with its lowest 48 atoms held, in a cell of 1.46 nm² by 25 Å, with a dipole correction. Its k-mesh is 3×3 for structures and 3×3 for energies, which are extrapolated from a Gaussian smearing of 0.2 eV. Each energy had a search for lower electronic states. rev-vdW-DF2's also tested for a magnet, and the other methods have spin only where it found one. Wavenumbers are with the slab held still, so by the reduced mass the stretch of a bond to one of its atoms is too low, by up to about half where that atom is much the lighter. Reactants and products are each at their lowest found, and apart, from runs that aren't among those timed here. For a metal complex that any cycle doses, a whole silane, H2, O2, O3 and N2O, that is only among the forms in which it lands from the gas. Free molecules and solids were relaxed in rev-vdW-DF2 too, in cells and meshes of their own, and each method has one cutoff for them and the slab. Atoms count as bonded within 1.22 times the sum of their covalent radii plus 0.1 Å, and hollows of different stacking aren't told apart.", "search": "The learned potential PET-MAD began 18 scans and 40 guesses with the bonds half made, and refined the lowest, which it also tried at 24 other places. Another learned potential climbed from 32 copies of the lowest tops. DFT tried 3 of the lowest paths, and a lower one may exist. Moves between sites and conformers are taken to be faster than the step. One calculator jumped between all these structures, which is the likely cause of any warning on its trajectory's energy.", "known_errors": ["Against 15 barriers of small molecules on Ru, Rh, Ir and NiAl, derived from measurements (three are those of functionals that match molecular beams, one of them RPBE), the mean absolute error was 0.41 eV (46% of the mean size) in rev-vdW-DF2, 0.50 (55%) in r²SCAN+rVV10, 0.35 (39%) in optB88-vdW and 0.16 (18%) in RPBE. On average rev-vdW-DF2 put the 7 from the gas 0.56 eV (77%) too low, the 5 splittings on the surface 0.29 eV (31%) too low and the 3 recombinations 0.28 eV (22%) too high. In rev-vdW-DF2, 29 differences between them of over 0.2 eV (0.87 on average) were 58% off, and 86% had the right sign. So rev-vdW-DF2 missed our pass mark (0.2 eV and 25%, with differences under 50% off and 85% right in sign). RPBE met it. Trends between faces are barely tested. No measured case had a halogen, a precursor or a large ligand, or was on Mo or a silicide.", "A random 162 steps were searched again on PET-MAD alone, about three times as hard and from another seed. In rev-vdW-DF2 its top was over 0.1 eV lower (about 14% of a typical barrier) in 24, and that much higher in 11. Only 10 of the lower ones were converged saddles that lead to the products, and those were at most 0.5 eV lower.", "As a test of the program alone, VASP made r²SCAN+rVV10 single points on the same structures for 1099 steps of smaller fragments without spin. Its barriers differed from our DFT code's by a mean 0.004 eV (0.6% of their mean size), and by at most 0.03."], "outcome": "The top is a saddle that was converged on DFT's forces, with a negative curvature along its mode. DFT relaxations from its two sides gave the structures before and after it. Those could stop at 0.05 eV/Å, so either may be a shelf and no true minimum.", "top_above_the_reactants_eV": {"rev-vdW-DF2": 1.16, "r²SCAN+rVV10": 1.3, "optB88-vdW": 1.2, "RPBE": 1.34, "range": "0.18 eV, 14% of their mean size (0.14 eV without RPBE)"}, "top_above_the_free_molecule_eV": {"rev-vdW-DF2": -0.32, "r²SCAN+rVV10": -0.4, "optB88-vdW": -0.38, "RPBE": 0.8, "range": "1.20 eV, 253% of their mean size (0.08 eV without RPBE)", "signs": "differ, but only by RPBE's"}, "reaction_energy_eV": {"rev-vdW-DF2": -0.05, "r²SCAN+rVV10": 0.11, "optB88-vdW": -0.07, "RPBE": -0.09, "range": "0.20 eV, of values near zero (0.18 eV without RPBE)", "signs": "differ"}, "rates": {"about": "By transition-state theory, at kT/h over the highest in free energy of the top and the two sides, with no tunnelling, diffusion or count of equivalent paths. Where two fragments meet, a constant is per site, and is to be multiplied by both coverages. The adsorbate's atoms vibrate harmonically on a rigid slab, with imaginary modes and those under 50 cm⁻¹ raised to that, which understates the entropy of what is loosely bound.", "°C": [200, 300, 400], "forward": {"rev-vdW-DF2_zero_point_change_to_the_top_eV": -0.04, "rev-vdW-DF2_prefactor_over_the_top_at_300_°C_per_s": "1.4e+12", "log10_rate_constant_per_s": {"rev-vdW-DF2": [0.1, 2.2, 3.7], "r²SCAN+rVV10": [-1.4, 1.0, 2.7], "optB88-vdW": [-0.3, 1.9, 3.4], "RPBE": [-1.7, 0.7, 2.4], "range": [1.8, 1.5, 1.3], "range_without_RPBE": [1.5, 1.2, 1.0]}}, "backward": {"rev-vdW-DF2_zero_point_change_to_the_top_eV": 0.0, "rev-vdW-DF2_prefactor_over_the_top_at_300_°C_per_s": "1.2e+12", "log10_rate_constant_per_s": {"rev-vdW-DF2": [-0.8, 1.4, 3.0], "r²SCAN+rVV10": [-0.7, 1.6, 3.1], "optB88-vdW": [-1.6, 0.8, 2.5], "RPBE": [-3.2, -0.5, 1.4], "range": [2.5, 2.1, 1.7], "range_without_RPBE": [0.9, 0.8, 0.6]}}, "from_the_gas": {"about": "Of an ideal gas that is trapped at every collision, and then either leaves or takes this step, on 15 sites a nm².", "collisions_per_site_and_s_at_10_Pa": [8100.0, 7300.0, 6800.0], "log10_chance_per_collision": {"rev-vdW-DF2": [-2.7, -3.2, -3.6], "r²SCAN+rVV10": [-1.8, -2.5, -3.0], "optB88-vdW": [-2.1, -2.7, -3.1], "RPBE": [-14.6, -13.1, -12.0], "range": [12.8, 10.6, 9.0], "range_without_RPBE": [0.9, 0.7, 0.6]}}}, "in_rev-vdW-DF2": {"apart": {"vtms*": "C to 1 Al (×2)", "Si(CH3)3*": "Si to 1 Al", "CH2CH*": "C to 2 Al; C to 1 Al"}, "along_the_path": {"before": {"eV_against_the_top_on_the_structures_mesh": -0.94, "parting_C4–Si6_Å": 1.88, "bonded": "C to 1 Al (×2)"}, "top": {"eV_against_the_top_on_the_structures_mesh": 0.0, "parting_C4–Si6_Å": 2.6, "bonded": "C to 1 Al; C to 2 Al; Si to 1 Al"}, "after": {"eV_against_the_top_on_the_structures_mesh": -0.62, "parting_C4–Si6_Å": 3.53, "bonded": "C to 1 Al; C to 2 Al; Si to 1 Al"}}, "at_the_top": {"bonds_to_the_slab_Å": {"C1–Al(s)": [2.02], "C4–Al(s)": [2.04, 2.09], "Si6–Al(s)": [2.75]}, "own_bonds_Å": {"C1–C4": 1.53, "Si6–C7": 1.89, "Si6–C11": 1.89, "Si6–C15": 1.89}, "bader_charge_e": -1.84, "bader_charges_e": {"C1": -0.61, "C4": -1.25, "Si6": 2.08, "C7": -0.69, "C11": -0.7, "C15": -0.71}, "work_function_eV": {"clean": 4.06, "with_it": 3.71}, "largest_move_of_a_slab_atom_Å": 0.52, "wavenumbers_cm-1": "175i 47 70 105 121 131 155 177 185 220 229 244 259 267 302 432 505 575 589 655 667 682 713 731 803 807 822 839 932 956 1053 1124 1212 1222 1239 1376 1387 1388 1396 1401 1411 1419 2897 2906 2913 2918 2931 2936 2975 2990 2998 3000 3010 3037", "structure_Å": "C1 0.00 0.00 1.99; H2 -0.30 -0.79 2.70; H3 0.77 0.60 2.51; C4 -1.17 0.87 1.53; H5 -1.45 1.71 2.19; Si6 -3.01 -0.22 2.99; C7 -2.24 0.82 4.37; H8 -1.15 0.75 4.41; H9 -2.52 1.88 4.27; H10 -2.65 0.46 5.33; C11 -4.86 0.15 3.16; H12 -5.13 1.14 2.77; H13 -5.12 0.13 4.23; H14 -5.49 -0.60 2.64; C15 -2.66 -2.04 3.35; H16 -3.50 -2.66 2.98; H17 -1.74 -2.41 2.89; H18 -2.57 -2.18 4.44; Al(s) 0.76 -0.84 0.33; Al(s) -2.52 -0.04 0.30; Al(s) -0.48 2.00 -0.10"}}, "notes": ["vtms* is taken as it lands from the gas, with no full bond from its Si to the slab. A form with one may be much lower, and may be the one in which it lands on another face."], "run_times": ["a search for a fragment's poses with the learned potential PET-MAD (106 atoms): 1,467 s on 16 vCPUs (AMD EPYC).", "a search for a step's saddles with the learned potential PET-MAD (106 atoms): 1,255 s on 16 vCPUs (AMD EPYC).", "rev-vdW-DF2 search for a saddle and its ends in our DFT code, with the learned potential PET-MAD choosing the steps (106 atoms): 1,880 s on 16 vCPUs (AMD EPYC).", "rev-vdW-DF2 relaxation of a slab in our DFT code (88 atoms): 45 s on 16 vCPUs (AMD EPYC).", "rev-vdW-DF2 single point on a slab in our DFT code, with a search for lower electronic states, 3 runs (88 to 106 atoms): 29 to 510 s each on 16 vCPUs (AMD EPYC).", "r²SCAN+rVV10 single point on a slab in our DFT code, with a search for lower electronic states, 2 runs (88 to 106 atoms): 112 to 235 s each on 16 vCPUs (AMD EPYC).", "optB88-vdW single point on a slab in our DFT code, with a search for lower electronic states, 2 runs (88 to 106 atoms): 32 to 90 s each on 16 vCPUs (AMD EPYC).", "RPBE single point on a slab in our DFT code, with a search for lower electronic states, 2 runs (88 to 106 atoms): 34 to 101 s each on 16 vCPUs (AMD EPYC).", "searches for saddles and their ends with a learned potential, and not DFT (106 atoms): 24 s on one shared H100.", "rev-vdW-DF2 force constants of an adsorbate by finite differences in our DFT code, 3 runs (106 atoms): 1,266 to 1,527 s each on 16 vCPUs (AMD EPYC)."]}